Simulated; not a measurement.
{"material": "CuAu(101) on LiCl(110) (rock salt structure)", "family": "metal films on oxides and halides", "design": {"metal": "CuAu(101)", "substrate": "LiCl(110)"}, "interface": "CuAu(101) on LiCl(110) (rock salt structure)", "metal_structure": "L1₀", "model": "A clean film on a clean face, at 0 K. It is strained to a common cell with at least six of its atoms to a layer, and never to a smaller one or a multiple of that, even where the two lattices match, so it usually meets the face at many different sites. The work of adhesion is the work to part them, or twice the metal's surface energy if that is less. The contact angle follows from it by the Young–Dupré equation.", "method": "r²SCAN+rVV10 with PAW at 450 eV, in the DFT code. The learned potential PET-MAD searched for the face's reconstruction and the film's placing, and DFT relaxed the lowest that it found, with the ceramic's lower half held and the film's outer layers rigid. There is no dipole correction. Each material's crystal and surface energy, and an insulator's band edges, were calculated once beforehand, and aren't among this design's timed runs.", "check_against_measurements": {"summary": "The work of adhesion was compared with published wetting, mostly read at second hand (Harding 1970, Ogino 1973, Li 1992, Gladkikh 2015, and others). Nearly all is of liquid drops, whose works were divided by 0.78, the median ratio of the liquids' measured tensions to the calculated surface energies. On 46 pairs, changes were 0.73 J/m² off, against 0.84 for predicting none, but changes of substrate alone were no better than predicting none, and Fe, Co and Ni on silica came out about 1 J/m² too low. So the least change is supported only for a change of metal. A single contact angle, fitted to all pairs, does better, at 0.60. Pairs that reacted in the laboratory were left out, though some are allowed here, such as Ti on MgO. The angle was not scored, and the height and the barrier are unchecked. Three pairs that were found later, on Y₂O₃ and BaTiO₃, were missed by 0.4 to 0.6 J/m², and leave those figures nearly as they are. Only 16 of the listed crystals were compared, so the rest are unchecked, as are films of Sb, Bi and compounds.", "properties": {"work of adhesion": {"bar": "missed, with an error in a change of 0.73 J/m² where at most 0.45 was allowed, and 73% of signs right where 80% were needed", "least_change_taken_as_resolved": "0.8 J/m²"}}, "failed": {"a work of adhesion's change between two substrates": "an error in a change of 0.68 J/m², against a bar of 0.45 and 0.60 for predicting no change"}}, "warnings": ["The film is perfectly ordered, and none of its elements is let gather at a face. Its contact angle is only formal."], "work_of_adhesion_J_per_m2": 0.52, "work_to_part_J_per_m2": 0.52, "work_to_part_before_sides_relax_J_per_m2": 0.61, "work_to_part_by_PET_MAD_J_per_m2": 0.28, "given_back_as_sides_relax_J_per_m2": {"film": 0.04, "ceramic": 0.05}, "contact_angle_degrees": 129, "metal_surface_energy_J_per_m2": 1.41, "ceramic_surface_energy_mean_of_both_faces_J_per_m2": 0.5, "first_layer_above_highest_ceramic_atom_angstrom": 2.65, "first_layer_to_nearest_ceramic_atom": {"Au–Cl": {"least_angstrom": 3.21, "mean_angstrom": 3.35, "film_atoms": 7, "film_atoms_near_the_least": 6, "near_means_within_angstrom": 0.35}, "Au–Li": {"least_angstrom": 2.8, "mean_angstrom": 3.26, "film_atoms": 7, "film_atoms_near_the_least": 3, "near_means_within_angstrom": 0.35}, "Cu–Cl": {"least_angstrom": 2.46, "mean_angstrom": 3.11, "film_atoms": 7, "film_atoms_near_the_least": 3, "near_means_within_angstrom": 0.35}, "Cu–Li": {"least_angstrom": 3.16, "mean_angstrom": 3.25, "film_atoms": 7, "film_atoms_near_the_least": 6, "near_means_within_angstrom": 0.35}}, "in_the_top_angstrom_of_a_cell_of_the_bare_face": "1 Cl and 1 Li", "area_angstrom2": 91.2, "film_principal_strains": [0.0646, -0.0514], "angle_as_laid_between_film_shortest_in_plane_bond_and_face_shortest_repeat_degrees": 23.0, "k_mesh": [5, 2, 1], "electron_barrier_with_HSE06_edges_eV": 4.13, "ceramic_HSE06_gap_on_its_mesh_eV": 7.91, "barrier_range_over_the_middle_atoms_eV": 0.43, "barrier_definition": "The bulk's HSE06 conduction edge, lined up on the electrostatic potential at the slab's middle atoms, less the slab's r²SCAN+rVV10 Fermi level. The range is the span of those atoms' line-ups. That span is between single sites of a thin, relaxed slab, and isn't the mean's error. In 173 test designs the innermost atoms alone moved the mean by at most about 0.25 eV.", "bulk_HSE06_and_r2SCAN_edges_seconds_on_16_CPUs": 10, "crystals": ["LiCl is indexed in Fm-3m, with a = 5.080 Å, as DFT relaxed it. It started from the Crystallography Open Database's entry 1010326, which PET-MAD relaxed first.", "CuAu is indexed in P4/mmm, with a = 2.845 Å, c = 3.533 Å, as DFT relaxed it. It started from the Crystallography Open Database's entry 9004223, which PET-MAD relaxed first."], "structure_relaxed_by_PET_MAD": {"cell_angstrom": [[0.0, 5.08, 0.0], [-17.96, 0.0, 0.0], [0.0, 0.0, 27.532]], "elements": ["Cl", "Cl", "Cl", "Cl", "Cl", "Li", "Li", "Li", "Li", "Li", "Cl", "Cl", "Cl", "Cl", "Cl", "Li", "Li", "Li", "Li", "Li", "Cl", "Cl", "Cl", "Cl", "Cl", "Li", "Li", "Li", "Li", "Li", "Cl", "Cl", "Cl", "Cl", "Cl", "Li", "Li", "Li", "Li", "Li", "Cl", "Cl", "Cl", "Cl", "Cl", "Li", "Li", "Li", "Li", "Li", "Cu", "Cu", "Cu", "Cu", "Cu", "Cu", "Cu", "Au", "Au", "Au", "Au", "Au", "Au", "Au", "Cu", "Cu", "Cu", "Cu", "Cu", "Cu", "Cu", "Au", "Au", "Au", "Au", "Au", "Au", "Au", "Cu", "Cu", "Cu", "Cu", "Cu", "Cu", "Cu", "Au", "Au", "Au", "Au", "Au", "Au", "Au", "Cu", "Cu", "Cu", "Cu", "Cu", "Cu", "Cu", "Au", "Au", "Au", "Au", "Au", "Au", "Au"], "positions_angstrom": [[-14.376, 2.537, 5.5], [-10.784, 2.537, 5.5], [-7.192, 2.537, 5.5], [-3.6, 2.537, 5.5], [-0.008, 2.537, 5.5], [-14.373, 5.066, 5.786], [-10.781, 5.066, 5.786], [-7.189, 5.066, 5.786], [-3.597, 5.066, 5.786], [-0.005, 5.066, 5.786], [-12.578, 5.078, 7.337], [-8.986, 5.078, 7.337], [-5.394, 5.078, 7.337], [-1.802, 5.078, 7.337], [-16.17, 5.078, 7.337], [-12.589, 2.533, 7.188], [-8.997, 2.533, 7.188], [-5.405, 2.533, 7.188], [-1.813, 2.533, 7.188], [-16.181, 2.533, 7.188], [-14.368, 2.54, 9.146], [-10.776, 2.54, 9.146], [-7.184, 2.54, 9.146], [-3.592, 2.54, 9.146], [0.0, 2.54, 9.146], [-14.368, 0.0, 9.146], [-10.776, 0.0, 9.146], [-7.184, 0.0, 9.146], [-3.592, 0.0, 9.146], [0.0, 0.0, 9.146], [-12.6, 0.01, 11.024], [-8.972, -0.022, 10.977], [-5.414, 0.016, 10.981], [-1.784, -0.012, 11.008], [-16.175, 0.005, 10.992], [-12.547, 2.555, 10.948], [-9.003, 2.521, 10.938], [-5.375, 2.557, 10.923], [-1.823, 2.525, 10.939], [-16.166, 2.546, 10.942], [-14.44, 2.66, 12.802], [-10.765, 2.473, 12.644], [-7.2, 2.538, 12.811], [-3.613, 2.593, 12.625], [0.031, 2.436, 12.806], [-14.402, 5.182, 12.666], [-10.752, 5.01, 12.633], [-7.195, 5.076, 12.633], [-3.624, 5.153, 12.613], [0.004, 5.004, 12.659], [-12.389, 4.77, 15.488], [-27.8, 6.314, 15.456], [-14.886, 8.335, 15.236], [-20.091, 5.589, 15.494], [-17.614, 7.043, 15.236], [-22.675, 4.043, 15.476], [-25.22, 7.705, 15.242], [-14.952, 5.78, 15.421], [-12.358, 7.296, 15.448], [-17.502, 4.509, 15.422], [-22.644, 6.556, 15.384], [-20.125, 8.141, 15.434], [-25.218, 5.161, 15.419], [-27.781, 3.795, 15.373], [-13.651, 6.519, 17.609], [-29.012, 8.018, 17.598], [-16.217, 5.123, 17.657], [-21.357, 7.277, 17.598], [-18.78, 8.784, 17.606], [-23.883, 5.809, 17.61], [-26.501, 4.403, 17.614], [-13.673, 3.965, 17.62], [-29.033, 5.473, 17.665], [-16.211, 7.658, 17.492], [-21.333, 4.732, 17.667], [-18.734, 6.25, 17.62], [-23.941, 8.338, 17.601], [-26.433, 6.945, 17.591], [-12.255, 4.555, 19.815], [-27.65, 6.006, 19.815], [-14.821, 8.184, 19.815], [-19.952, 5.281, 19.815], [-17.387, 6.732, 19.815], [-22.518, 8.909, 19.815], [-25.084, 7.458, 19.815], [-14.821, 5.644, 19.816], [-12.255, 7.095, 19.816], [-17.387, 4.192, 19.816], [-22.518, 6.369, 19.816], [-19.952, 7.821, 19.816], [-25.084, 4.918, 19.816], [-27.65, 8.546, 19.816], [-13.265, 5.983, 22.031], [-28.659, 7.434, 22.031], [-15.83, 4.531, 22.031], [-20.962, 6.708, 22.031], [-18.396, 8.16, 22.031], [-23.528, 5.257, 22.031], [-26.093, 8.885, 22.031], [-13.265, 8.522, 22.032], [-28.659, 4.894, 22.032], [-15.83, 7.071, 22.032], [-20.962, 4.168, 22.032], [-18.396, 5.62, 22.032], [-23.528, 7.797, 22.032], [-26.093, 6.345, 22.032]]}, "structure_relaxed_by_DFT": {"cell_angstrom": [[0.0, 5.08, 0.0], [-17.96, 0.0, 0.0], [0.0, 0.0, 27.532]], "elements": ["Cl", "Cl", "Cl", "Cl", "Cl", "Li", "Li", "Li", "Li", "Li", "Cl", "Cl", "Cl", "Cl", "Cl", "Li", "Li", "Li", "Li", "Li", "Cl", "Cl", "Cl", "Cl", "Cl", "Li", "Li", "Li", "Li", "Li", "Cl", "Cl", "Cl", "Cl", "Cl", "Li", "Li", "Li", "Li", "Li", "Cl", "Cl", "Cl", "Cl", "Cl", "Li", "Li", "Li", "Li", "Li", "Cu", "Cu", "Cu", "Cu", "Cu", "Cu", "Cu", "Au", "Au", "Au", "Au", "Au", "Au", "Au", "Cu", "Cu", "Cu", "Cu", "Cu", "Cu", "Cu", "Au", "Au", "Au", "Au", "Au", "Au", "Au", "Cu", "Cu", "Cu", "Cu", "Cu", "Cu", "Cu", "Au", "Au", "Au", "Au", "Au", "Au", "Au", "Cu", "Cu", "Cu", "Cu", "Cu", "Cu", "Cu", "Au", "Au", "Au", "Au", "Au", "Au", "Au"], "positions_angstrom": [[-14.376, 2.537, 5.5], [-10.784, 2.537, 5.5], [-7.192, 2.537, 5.5], [-3.6, 2.537, 5.5], [-0.008, 2.537, 5.5], [-14.373, 5.066, 5.786], [-10.781, 5.066, 5.786], [-7.189, 5.066, 5.786], [-3.597, 5.066, 5.786], [-0.005, 5.066, 5.786], [-12.578, 5.078, 7.337], [-8.986, 5.078, 7.337], [-5.394, 5.078, 7.337], [-1.802, 5.078, 7.337], [-16.17, 5.078, 7.337], [-12.589, 2.533, 7.188], [-8.997, 2.533, 7.188], [-5.405, 2.533, 7.188], [-1.813, 2.533, 7.188], [-16.181, 2.533, 7.188], [-14.368, 2.54, 9.146], [-10.776, 2.54, 9.146], [-7.184, 2.54, 9.146], [-3.592, 2.54, 9.146], [0.0, 2.54, 9.146], [-14.368, 0.0, 9.146], [-10.776, 0.0, 9.146], [-7.184, 0.0, 9.146], [-3.592, 0.0, 9.146], [0.0, 0.0, 9.146], [-12.592, 0.015, 10.996], [-8.972, -0.018, 10.962], [-5.407, 0.016, 10.963], [-1.782, -0.017, 10.989], [-16.168, 0.004, 10.966], [-12.568, 2.557, 11.007], [-8.992, 2.522, 10.988], [-5.392, 2.556, 10.988], [-1.815, 2.522, 10.998], [-16.171, 2.544, 10.992], [-14.428, 2.667, 12.734], [-10.762, 2.474, 12.632], [-7.196, 2.549, 12.723], [-3.614, 2.588, 12.616], [0.037, 2.427, 12.736], [-14.396, 5.176, 12.671], [-10.75, 5.011, 12.647], [-7.192, 5.082, 12.647], [-3.622, 5.133, 12.637], [0.018, 4.998, 12.664], [-12.402, 4.747, 15.436], [-27.782, 6.302, 15.382], [-14.856, 8.337, 15.183], [-20.103, 5.595, 15.444], [-17.617, 7.042, 15.178], [-22.67, 4.056, 15.405], [-25.223, 7.7, 15.177], [-14.983, 5.783, 15.431], [-12.368, 7.273, 15.483], [-17.521, 4.511, 15.442], [-22.674, 6.572, 15.428], [-20.115, 8.146, 15.474], [-25.231, 5.158, 15.443], [-27.779, 3.78, 15.424], [-13.71, 6.56, 17.609], [-29.049, 8.081, 17.604], [-16.26, 5.197, 17.658], [-21.394, 7.322, 17.601], [-18.807, 8.866, 17.628], [-23.932, 5.858, 17.623], [-26.53, 4.48, 17.637], [-13.694, 4.006, 17.572], [-29.061, 5.534, 17.599], [-16.234, 7.726, 17.432], [-21.362, 4.776, 17.61], [-18.762, 6.326, 17.557], [-23.959, 8.387, 17.541], [-26.464, 7.016, 17.528], [-12.234, 4.525, 19.772], [-27.628, 5.976, 19.772], [-14.799, 8.154, 19.772], [-19.931, 5.251, 19.772], [-17.365, 6.702, 19.772], [-22.496, 8.879, 19.772], [-25.062, 7.428, 19.772], [-14.799, 5.614, 19.772], [-12.234, 7.065, 19.772], [-17.365, 4.162, 19.772], [-22.496, 6.339, 19.772], [-19.931, 7.791, 19.772], [-25.062, 4.888, 19.772], [-27.628, 8.516, 19.772], [-13.243, 5.953, 21.988], [-28.637, 7.404, 21.988], [-15.809, 4.501, 21.988], [-20.94, 6.678, 21.988], [-18.374, 8.13, 21.988], [-23.506, 5.227, 21.988], [-26.071, 8.856, 21.988], [-13.243, 8.493, 21.988], [-28.637, 4.864, 21.988], [-15.809, 7.041, 21.988], [-20.94, 4.138, 21.988], [-18.374, 5.59, 21.988], [-23.506, 7.767, 21.988], [-26.072, 6.316, 21.988]]}, "run_times": ["search of a film's placings with PET-MAD (106 atoms): 62 s on 16 vCPUs (Intel Xeon).", "r²SCAN+rVV10 relaxation of a slab, 5 runs (50 to 106 atoms): 27 to 199 s each on 16 vCPUs (AMD EPYC, Intel Xeon).", "r²SCAN+rVV10 levels of a slab (106 atoms): 91 s on 16 vCPUs (AMD EPYC)."]}